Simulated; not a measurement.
{"formula": "C11H18Cl3N3O3", "space_group": "Pc", "property": "relaxed structure and formation energy", "method": {"name": "r²SCAN+rVV10", "program": "dft", "known_error": "On molecular and organic crystals with hydrogen in our tests, none with a Hubbard U, it put 14 formation energies 0.1 eV per atom below their measured enthalpies, and made volumes 5% too small, on average. Its competing phases and elements may have used any of our builds. Put on one zero, their energies agreed within 0.13 meV per atom in nine of ten, but about one magnetic run in fifty ended in another state."}, "notes": ["The hull is built from a list of measured and predicted phases of these elements, in the same method. Most of those were relaxed by a learned potential and then loosely by DFT, which in a few left the potential's cell as it was.", "The formation energy leaves out zero-point energy, which matters with so much hydrogen, and in our tests those of compounds rich in N–H bonds lay 0.06 to 0.19 eV per atom below their measured enthalpies.", "The cohesive energy is relative to free atoms, and not to free molecules.", "An organic compound can lie far above the hull and still keep, since its bonds change only over high barriers.", "The groups are judged by their atoms' distances, and leave out bonds to metals.", "A label such as C1 counts that element's sites, in the structure's order.", "The formation energy is relative to graphite, H₂ molecules, O₂ molecules, N₂ molecules and Cl₂ molecules.", "Our list of phases has no other structure of this formula, so none was compared.", "In a crystal of molecules, the gap in r²SCAN+rVV10 was typically 35 to 45% narrower than by G₀W₀ in our tests."], "values": {"formation_energy_eV_per_atom": -0.347, "energy_above_hull_meV_per_atom": 241, "cohesive_energy_eV_per_atom": 4.39, "band_gap_eV": 4.57, "gap_is_direct": true, "least_direct_gap_eV": 4.57, "density_g_per_cm3": 1.57, "volume_Å3_per_atom": 9.68, "magnetic_order": "none", "covalent_groups_of_non_metals_per_formula_unit": {"C11H18Cl3N3O3": 1}, "dimensions_of_bonding": 0, "is_polar": true, "nearest_neighbours_Å": {"H–N": 1.01, "C–H": 1.08, "C–O": 1.23, "C–C": 1.51, "C–Cl": 1.79}, "neighbours": {"C1, C2 and C5": "2 H at 1.08 to 1.09 Å (108 to 111° apart), 1 C at 1.51 to 1.52 Å and 1 Cl at 1.79 to 1.80 Å (C–C–Cl 109 to 116°)", "C3, C7 and C11": "1 O at 1.23 to 1.24 Å, 1 N at 1.33 to 1.34 Å (O–C–N 124°) and 1 C at 1.51 to 1.52 Å", "C4, C6 and C10": "2 H at 1.09 Å (108° apart), 1 N at 1.44 to 1.45 Å and 1 C at 1.53 to 1.54 Å (N–C–C 114 to 115°)", "C8": "3 H at 1.09 Å and 1 C at 1.52 Å", "C9": "4 C (1 at 1.52, 1 at 1.53 and 2 at 1.54 Å)", "H1, H2, H4, H6, H7, H8, H9, H10, H11, H12, H13, H14, H16, H17 and H18": "1 C at 1.08 to 1.09 Å", "H3 and H5": "1 N at 1.02 Å, facing 1 O at 1.81 to 1.96 Å (N–H···O 149 to 170°)", "H15": "1 N at 1.01 Å, facing 1 O at 2.19 Å (N–H···O 137°)", "O1, O2 and O3": "1 C at 1.23 to 1.24 Å", "N1, N2 and N3": "1 H at 1.01 to 1.02 Å and 2 C at 1.33 to 1.45 Å (C–N–C 122 to 124°)", "Cl1, Cl2 and Cl3": "1 C at 1.79 to 1.80 Å"}, "lowest_mixture_of_other_formulas": [{"formula": "NH4Cl", "space_group": "P-43m", "share_of_atoms": 0.474, "formation_energy_eV_per_atom": -0.706, "structure_is_from": "the Materials Project"}, {"formula": "C", "share_of_atoms": 0.289}, {"formula": "H2O", "space_group": "R-3", "share_of_atoms": 0.237, "formation_energy_eV_per_atom": -1.067, "structure_is_from": "the Materials Project"}], "energy_above_that_mixture_meV_per_atom": 241}, "structure": {"cell": {"a": 7.76, "b": 11.132, "c": 9.4, "beta": 115.07}, "sites": [["C", "2a", 0, 0.0082, 0], ["C", "2a", 0.0318, 0.4805, 0.6049], ["C", "2a", 0.1983, 0.0329, 0.6074], ["C", "2a", 0.4219, 0.292, 0.6047], ["C", "2a", 0.5185, 0.3538, 0.0305], ["C", "2a", 0.5154, 0.073, 0.6241], ["C", "2a", 0.5289, 0.3683, 0.8737], ["C", "2a", 0.5198, 0.2069, 0.4084], ["C", "2a", 0.5544, 0.2002, 0.5804], ["C", "2a", 0.763, 0.2259, 0.691], ["C", "2a", 0.9418, 0.3586, 0.597], ["H", "2a", -0.0057, 0.051, 0.8941], ["H", "2a", 0.1819, 0.4675, 0.6341], ["H", "2a", 0.2762, 0.0024, 0.4295], ["H", "2a", 0.2751, 0.2754, 0.5212], ["H", "2a", 0.3471, 0.2277, 0.7825], ["H", "2a", 0.3705, 0.1898, 0.3313], ["H", "2a", 0.4607, 0.3817, 0.5815], ["H", "2a", 0.5426, 0.4399, 0.0902], ["H", "2a", 0.5519, 0.0687, 0.7498], ["H", "2a", 0.5551, 0.2962, 0.3802], ["H", "2a", 0.6053, 0.009, 0.5983], ["H", "2a", 0.6069, 0.1414, 0.3817], ["H", "2a", 0.629, 0.2918, 0.1045], ["H", "2a", 0.7813, 0.2182, 0.8125], ["H", "2a", 0.8096, 0.4121, 0.7335], ["H", "2a", 0.8543, 0.1592, 0.6716], ["H", "2a", 0.9068, 0.0701, 0.4706], ["H", "2a", 0.9635, 0.4772, -0.0095], ["O", "2a", 0.2385, 0.0653, 0.744], ["O", "2a", 0.6327, 0.4471, 0.8596], ["O", "2a", 0.9743, 0.2792, 0.5202], ["N", "2a", 0.3198, 0.0343, 0.5413], ["N", "2a", 0.4271, 0.291, 0.7606], ["N", "2a", 0.832, 0.3429, 0.6734], ["Cl", "2a", 0.295, 0.2962, 0.0153], ["Cl", "2a", 0.9188, 0.1146, 0.101], ["Cl", "2a", 1.0157, 0.4166, 0.2451]], "relaxed_in": "r²SCAN+rVV10", "before_relaxation": {"source": "a measured one from the Crystallography Open Database", "space_group": "Pc", "cell": {"a": 7.915, "b": 11.182, "c": 9.573, "beta": 113.63}, "sites": [["C", "2a", 0, 0.0077, 0], ["C", "2a", 0.0104, 0.4822, 0.6106], ["C", "2a", 0.1946, 0.0305, 0.6045], ["C", "2a", 0.4143, 0.2928, 0.6083], ["C", "2a", 0.5009, 0.3504, 0.0251], ["C", "2a", 0.5016, 0.0739, 0.6177], ["C", "2a", 0.5118, 0.3661, 0.8705], ["C", "2a", 0.5176, 0.2133, 0.415], ["C", "2a", 0.5441, 0.2031, 0.582], ["C", "2a", 0.7454, 0.2245, 0.6897], ["C", "2a", 0.9294, 0.3584, 0.6066], ["H", "2a", 0.0017, 0.0459, 0.9072], ["H", "2a", 0.1423, 0.4732, 0.6299], ["H", "2a", 0.2705, 0.0203, 0.4395], ["H", "2a", 0.2874, 0.2774, 0.5327], ["H", "2a", 0.3464, 0.2353, 0.7801], ["H", "2a", 0.387, 0.2024, 0.3488], ["H", "2a", 0.4492, 0.3742, 0.5892], ["H", "2a", 0.5219, 0.4289, 0.077], ["H", "2a", 0.5347, 0.0671, 0.7287], ["H", "2a", 0.5582, 0.2924, 0.397], ["H", "2a", 0.5809, 0.0176, 0.5914], ["H", "2a", 0.5908, 0.1515, 0.3923], ["H", "2a", 0.6013, 0.2962, 0.0885], ["H", "2a", 0.7576, 0.2133, 0.796], ["H", "2a", 0.7829, 0.4045, 0.716], ["H", "2a", 0.8229, 0.1632, 0.6694], ["H", "2a", 0.9189, 0.0634, 0.4684], ["H", "2a", 0.9478, 0.481, 0.0087], ["O", "2a", 0.2332, 0.0565, 0.7391], ["O", "2a", 0.6137, 0.4436, 0.856], ["O", "2a", 0.9706, 0.28, 0.5365], ["N", "2a", 0.3105, 0.0379, 0.5371], ["N", "2a", 0.4139, 0.2897, 0.76], ["N", "2a", 0.816, 0.3423, 0.6766], ["Cl", "2a", 0.286, 0.2914, 0.0139], ["Cl", "2a", 0.9127, 0.1102, 0.0966], ["Cl", "2a", 0.9929, 0.4177, 0.2493]]}}, "measured": ["Measured at 173 K: a = 7.915 Å, b = 11.182 Å, c = 9.573 Å and β = 113.63° (Tan et al., Inorganic chemistry, 2014; COD 4337494). The relaxed volume is 5.2% smaller. In the measured cell, the relaxed fractional coordinates put every atom but H within 0.14 Å of its measured place, and every H within 0.26 Å. A measured place of H is often rough, above all where it was found with X-rays, which hardly see H and put it too near the atom that it is bonded to."], "notes_on_the_results": {"notes": ["DFT reaches this structure both by itself and after a learned potential has taken the relaxation's first steps. No distortion of lower symmetry was looked for, except any that an order of spins or orbitals brings, so the crystal may be unstable against one.", "Its volume ends 5% smaller than in the measured structure from which it began. The calculation leaves out thermal and zero-point expansion.", "The strongest bonds, judged by their lengths, form separate C₁₁H₁₈O₃N₃Cl₃ groups, and the shortest contact between those is H–O at 1.81 Å. Between atoms other than H it is O–N at 2.82 Å.", "No moments survive from a start with parallel spins.", "The band gap is direct, at Γ."]}, "run_times": {"relaxation_and_ground_state": ["The learned potential PET-MAD, first guess at the structure, which DFT may not use (76 atoms): 40 s on 4 vCPUs (Intel Xeon).", "r²SCAN+rVV10 single point, 2 runs (76 atoms, 12 k-points, spin-polarised): 21 to 30 s each on 16 vCPUs.", "r²SCAN+rVV10 relaxation, 4 runs (76 atoms): from 17 s (20 k-points, 2 steps) to 83 s (12 k-points, 15 steps) on 16 vCPUs (AMD EPYC), summing to 2.8 min.", "r²SCAN+rVV10 single point with band energies, 2 runs (76 atoms, 20 k-points): 21 s (bands at 5 k-points) and 54 s (bands at 68 k-points) on 16 vCPUs (AMD EPYC).", "Together these used 81 vCPU-minutes."]}}